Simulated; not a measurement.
{"series": "F as an interstitial at the interfaces of MoSi2 (C11b)", "what_changes": "the other material or the faces that meet", "about": "These values are gathered from the members' own records, and the series may have further members that aren't given here. A pair of members is compared in the methods that have both. The methods disagree on it if two put it in opposite orders, each by more than any stated margin, and it's otherwise too close to tell if one is within that margin. Signs are counted likewise. A percentage is null where the mean size is within the margin. Agreement between methods doesn't show that they're right.", "quantities": [{"quantity": "segregation energy, in eV: the guest's lowest form at the interface less its lowest in the bulk, so negative where it's bound", "methods_and_checks": [{"for": ["coincidence interface of tetragonal MoSi2(110) with two sheets of graphene"], "about": "r²SCAN+rVV10 relaxations, from a learned potential's search, with the other methods as single points on those structures, scaled to their own lattices. They're at 0 K, with one guest in a small periodic cell. A guest is kept to its named sort of site, in the bulk too, though it may prefer another. In our tests on 6 cases at interfaces, twice the area moved the lowest segregation energy by 0.04 eV on average (8% of the mean size, and at most 0.11 eV), and the change in the work of separation by 0.07 eV on average (8% of the mean size, and at most 0.18 eV). Harder searches on other potentials found a form over 0.05 eV lower, in the bulk or at the interface, in none of 20 random cases, and on the faces in 4 of 20. None of those tests had a compound wire or SiO2. An added guest in a conducting compound has many forms. The perfect crystal's energy, from which a segregation energy counts, is corrected to a cell of 432 sites, by a method's own change there, or else by that of r²SCAN (or RPBE, for RPBE+D4). In MoSi2 and WSi2 a defect's energy can converge slowly with the cell's size. So a weak binding's sign may differ at a lower coverage. Too few measurements could be compared to pass or fail our segregation energies at interfaces. Against the only one, a loosely measured enthalpy at Al's interface with Al₂O₃, r²SCAN bound the guest too weakly, by 57% of the measured size."}, {"for": ["coincidence interface of tetragonal MoSi2(110) with TiN(001)", "coincidence interface of tetragonal MoSi2(110) with β-Si3N4(0001)", "coincidence interface of tetragonal MoSi2(110) with N-terminated TiN(111)", "coincidence interface of tetragonal MoSi2(110) with Si-terminated 3C-SiC(111)", "coincidence interface of tetragonal MoSi2(110) with N-terminated WC-type TaN(0001)", "coincidence interface of tetragonal MoSi2(110) with Ti(0001)", "coincidence interface of tetragonal MoSi2(110) with Ru(0001)", "coincidence interface of tetragonal MoSi2(110) with Ti-terminated TiN(111)", "coincidence interface of tetragonal MoSi2(110) with bcc Ta(110)", "coincidence interface of tetragonal MoSi2(110) with Ta-terminated WC-type TaN(0001)", "coincidence interface of tetragonal MoSi2(110) with N-terminated wurtzite AlN(000-1)", "metastable form of the coincidence interface of tetragonal MoSi2(110) with O-terminated α-quartz SiO2(0001)", "coincidence interface of tetragonal MoSi2(110) with O-terminated α-quartz SiO2(0001)"], "about": "r²SCAN relaxations, from a learned potential's search, with the other methods as single points on those structures, scaled to their own lattices. They're at 0 K, with one guest in a small periodic cell. A guest is kept to its named sort of site, in the bulk too, though it may prefer another. In our tests on 6 cases at interfaces, twice the area moved the lowest segregation energy by 0.04 eV on average (8% of the mean size, and at most 0.11 eV), and the change in the work of separation by 0.07 eV on average (8% of the mean size, and at most 0.18 eV). Harder searches on other potentials found a form over 0.05 eV lower, in the bulk or at the interface, in none of 20 random cases, and on the faces in 4 of 20. None of those tests had a compound wire or SiO2. An added guest in a conducting compound has many forms. The perfect crystal's energy, from which a segregation energy counts, is corrected to a cell of 432 sites, by a method's own change there, or else by that of r²SCAN (or RPBE, for RPBE+D4). In MoSi2 and WSi2 a defect's energy can converge slowly with the cell's size. So a weak binding's sign may differ at a lower coverage. Too few measurements could be compared to pass or fail our segregation energies at interfaces. Against the only one, a loosely measured enthalpy at Al's interface with Al₂O₃, r²SCAN bound the guest too weakly, by 57% of the measured size."}, {"for": ["coincidence interface of tetragonal MoSi2(110) with hcp Co(0001)"], "about": "A guest is kept to its named sort of site, in the bulk too, though it may prefer another. In our tests on 6 cases at interfaces, twice the area moved the lowest segregation energy by 0.04 eV on average (8% of the mean size, and at most 0.11 eV), and the change in the work of separation by 0.07 eV on average (8% of the mean size, and at most 0.18 eV). Harder searches on other potentials found a form over 0.05 eV lower, in the bulk or at the interface, in none of 20 random cases, and on the faces in 4 of 20. None of those tests had a compound wire or SiO2. An added guest in a conducting compound has many forms. The perfect crystal's energy, from which a segregation energy counts, is corrected to a cell of 432 sites, by a method's own change there, or else by that of r²SCAN (or RPBE, for RPBE+D4). In MoSi2 and WSi2 a defect's energy can converge slowly with the cell's size. So a weak binding's sign may differ at a lower coverage. Too few measurements could be compared to pass or fail our segregation energies at interfaces. Against the only one, a loosely measured enthalpy at Al's interface with Al₂O₃, r²SCAN bound the guest too weakly, by 57% of the measured size."}], "members": [{"member": "coincidence interface of tetragonal MoSi2(110) with two sheets of graphene", "r²SCAN+rVV10": -5.51, "rev-vdW-DF2": -5.16, "RPBE+D4": -5.96}, {"member": "coincidence interface of tetragonal MoSi2(110) with TiN(001)", "r²SCAN": -4.02, "PBEsol": -3.92, "RPBE": -3.78}, {"member": "coincidence interface of tetragonal MoSi2(110) with β-Si3N4(0001)", "r²SCAN": -5.03, "PBEsol": -4.71, "RPBE": -4.73}, {"member": "coincidence interface of tetragonal MoSi2(110) with N-terminated TiN(111)", "r²SCAN": -5.18, "PBEsol": -5.12, "RPBE": -4.98}, {"member": "coincidence interface of tetragonal MoSi2(110) with Si-terminated 3C-SiC(111)", "r²SCAN": -4.63, "PBEsol": -4.46, "RPBE": -4.29}, {"member": "coincidence interface of tetragonal MoSi2(110) with N-terminated WC-type TaN(0001)", "r²SCAN": -4.93, "PBEsol": -4.92, "RPBE": -4.78}, {"member": "coincidence interface of tetragonal MoSi2(110) with Ti(0001)", "r²SCAN": -5.85, "PBEsol": -5.86, "RPBE": -5.48}, {"member": "coincidence interface of tetragonal MoSi2(110) with hcp Co(0001)"}, {"member": "coincidence interface of tetragonal MoSi2(110) with Ru(0001)", "r²SCAN": -2.24, "PBEsol": -2.25, "RPBE": -2.12}, {"member": "coincidence interface of tetragonal MoSi2(110) with Ti-terminated TiN(111)", "r²SCAN": -4.12, "PBEsol": -4.05, "RPBE": -3.77}, {"member": "coincidence interface of tetragonal MoSi2(110) with bcc Ta(110)", "r²SCAN": -4.12, "PBEsol": -4.01, "RPBE": -3.68}, {"member": "coincidence interface of tetragonal MoSi2(110) with Ta-terminated WC-type TaN(0001)", "r²SCAN": -3.95, "PBEsol": -3.83, "RPBE": -3.64}, {"member": "coincidence interface of tetragonal MoSi2(110) with N-terminated wurtzite AlN(000-1)", "r²SCAN": -5.64, "PBEsol": -5.57, "RPBE": -5.41}, {"member": "metastable form of the coincidence interface of tetragonal MoSi2(110) with O-terminated α-quartz SiO2(0001)", "note": "The clean interface is only metastable. In r²SCAN, at the interface, the cell without the guest is magnetic, which may be an artefact.", "r²SCAN": -6.83, "PBEsol": -6.71, "RPBE": -6.52}, {"member": "coincidence interface of tetragonal MoSi2(110) with O-terminated α-quartz SiO2(0001)", "r²SCAN": -6.72, "PBEsol": -6.64, "RPBE": -6.46}]}, {"quantity": "change in the ideal work of separation, in eV for each guest, when the interface is parted into two free faces, with the guest on the face of the wire", "methods_and_checks": [{"for": ["coincidence interface of tetragonal MoSi2(110) with two sheets of graphene"], "about": "r²SCAN+rVV10 relaxations, from a learned potential's search, with the other methods as single points on those structures, scaled to their own lattices. They're at 0 K, with one guest in a small periodic cell. A guest is kept to its named sort of site, in the bulk too, though it may prefer another. In our tests on 6 cases at interfaces, twice the area moved the lowest segregation energy by 0.04 eV on average (8% of the mean size, and at most 0.11 eV), and the change in the work of separation by 0.07 eV on average (8% of the mean size, and at most 0.18 eV). Harder searches on other potentials found a form over 0.05 eV lower, in the bulk or at the interface, in none of 20 random cases, and on the faces in 4 of 20. None of those tests had a compound wire or SiO2. An added guest in a conducting compound has many forms. This sort missed its lab check, of the sign of a guest's effect on adhesion. With the guest in the lowest form that counted on either face, r²SCAN (in some cases r²SCAN+rVV10) had the right sign in 12 of 13 cases where it lowers a measured adhesion, and in 6 of 11 where it raises one (3 of 11 before we found values on oxides' faces unsound, and stopped counting them). With the guest kept on the wire's face those were 9 of 13 and 9 of 11. Most of the measurements are loose, and a bare face can be far more reactive than a real one."}, {"for": ["coincidence interface of tetragonal MoSi2(110) with TiN(001)", "coincidence interface of tetragonal MoSi2(110) with β-Si3N4(0001)", "coincidence interface of tetragonal MoSi2(110) with N-terminated TiN(111)", "coincidence interface of tetragonal MoSi2(110) with Si-terminated 3C-SiC(111)", "coincidence interface of tetragonal MoSi2(110) with N-terminated WC-type TaN(0001)", "coincidence interface of tetragonal MoSi2(110) with Ti(0001)", "coincidence interface of tetragonal MoSi2(110) with Ru(0001)", "coincidence interface of tetragonal MoSi2(110) with Ti-terminated TiN(111)", "coincidence interface of tetragonal MoSi2(110) with Ta-terminated WC-type TaN(0001)", "coincidence interface of tetragonal MoSi2(110) with N-terminated wurtzite AlN(000-1)", "metastable form of the coincidence interface of tetragonal MoSi2(110) with O-terminated α-quartz SiO2(0001)", "coincidence interface of tetragonal MoSi2(110) with O-terminated α-quartz SiO2(0001)"], "about": "r²SCAN relaxations, from a learned potential's search, with the other methods as single points on those structures, scaled to their own lattices. They're at 0 K, with one guest in a small periodic cell. A guest is kept to its named sort of site, in the bulk too, though it may prefer another. In our tests on 6 cases at interfaces, twice the area moved the lowest segregation energy by 0.04 eV on average (8% of the mean size, and at most 0.11 eV), and the change in the work of separation by 0.07 eV on average (8% of the mean size, and at most 0.18 eV). Harder searches on other potentials found a form over 0.05 eV lower, in the bulk or at the interface, in none of 20 random cases, and on the faces in 4 of 20. None of those tests had a compound wire or SiO2. An added guest in a conducting compound has many forms. This sort missed its lab check, of the sign of a guest's effect on adhesion. With the guest in the lowest form that counted on either face, r²SCAN (in some cases r²SCAN+rVV10) had the right sign in 12 of 13 cases where it lowers a measured adhesion, and in 6 of 11 where it raises one (3 of 11 before we found values on oxides' faces unsound, and stopped counting them). With the guest kept on the wire's face those were 9 of 13 and 9 of 11. Most of the measurements are loose, and a bare face can be far more reactive than a real one."}, {"for": ["coincidence interface of tetragonal MoSi2(110) with hcp Co(0001)"], "about": "A guest is kept to its named sort of site, in the bulk too, though it may prefer another. In our tests on 6 cases at interfaces, twice the area moved the lowest segregation energy by 0.04 eV on average (8% of the mean size, and at most 0.11 eV), and the change in the work of separation by 0.07 eV on average (8% of the mean size, and at most 0.18 eV). Harder searches on other potentials found a form over 0.05 eV lower, in the bulk or at the interface, in none of 20 random cases, and on the faces in 4 of 20. None of those tests had a compound wire or SiO2. An added guest in a conducting compound has many forms. This sort missed its lab check, of the sign of a guest's effect on adhesion. With the guest in the lowest form that counted on either face, r²SCAN (in some cases r²SCAN+rVV10) had the right sign in 12 of 13 cases where it lowers a measured adhesion, and in 6 of 11 where it raises one (3 of 11 before we found values on oxides' faces unsound, and stopped counting them). With the guest kept on the wire's face those were 9 of 13 and 9 of 11. Most of the measurements are loose, and a bare face can be far more reactive than a real one."}], "members": [{"member": "coincidence interface of tetragonal MoSi2(110) with two sheets of graphene", "r²SCAN+rVV10": -0.69, "rev-vdW-DF2": -0.67, "RPBE+D4": -1.05}, {"member": "coincidence interface of tetragonal MoSi2(110) with TiN(001)", "r²SCAN": -2.22, "PBEsol": -2.35, "RPBE": -2.5}, {"member": "coincidence interface of tetragonal MoSi2(110) with β-Si3N4(0001)", "note": "So its faces are metastable, and the value of a guest that disturbs them is unsure by up to about 0.3 eV. The bare Si3N4 is rough and soft. ", "r²SCAN": -1.09, "PBEsol": -1.45, "RPBE": -1.47}, {"member": "coincidence interface of tetragonal MoSi2(110) with N-terminated TiN(111)", "note": "The host's moves on the faces count from a stored cell, which moves by up to 1.1 Å with no guest. In r²SCAN, PBEsol and RPBE, on the faces, the cell without the guest is magnetic, and the guest can change its moments. So its faces are metastable, and the value of a guest that disturbs them is unsure by up to about 0.3 eV.", "r²SCAN": -2.08, "PBEsol": -2.3, "RPBE": -2.29}, {"member": "coincidence interface of tetragonal MoSi2(110) with Si-terminated 3C-SiC(111)", "note": "In r²SCAN, PBEsol and RPBE, on the faces, the cell without the guest is magnetic, and the guest can change its moments. ", "r²SCAN": -1.56, "PBEsol": -1.78, "RPBE": -1.95}, {"member": "coincidence interface of tetragonal MoSi2(110) with N-terminated WC-type TaN(0001)", "note": "Relaxed again without the guest, the host of the form on the MoSi2 ends in another form, 0.56 eV below the clean parted cell in r²SCAN. The guest's energies there count from that host. If it takes that form only once the guest has gone, they're too high by as much. In r²SCAN, on the faces, the cell without the guest is magnetic, which may be an artefact. So its faces are metastable, and the value of a guest that disturbs them is unsure by up to about 0.9 eV.", "r²SCAN": -2.28, "PBEsol": -2.32, "RPBE": -2.34}, {"member": "coincidence interface of tetragonal MoSi2(110) with Ti(0001)", "note": "In r²SCAN, PBEsol and RPBE, on the faces, the cell without the guest is magnetic, and the guest can change its moments. The clean MoSi2 parts more easily within itself, so this isn't where the joint would break, and its own atoms may also gain by staying on the other face.", "r²SCAN": -0.32, "PBEsol": -0.33, "RPBE": -0.76}, {"member": "coincidence interface of tetragonal MoSi2(110) with hcp Co(0001)"}, {"member": "coincidence interface of tetragonal MoSi2(110) with Ru(0001)", "note": "The clean MoSi2 parts more easily within itself, so this isn't where the joint would break, and its own atoms may also gain by staying on the other face.", "r²SCAN": -4.02, "PBEsol": -4.03, "RPBE": -4.18}, {"member": "coincidence interface of tetragonal MoSi2(110) with Ti-terminated TiN(111)", "note": "In r²SCAN, PBEsol and RPBE, on the faces, the cell without the guest is magnetic, and the guest can change its moments. The clean MoSi2 parts more easily within itself, so this isn't where the joint would break, and its own atoms may also gain by staying on the other face.", "r²SCAN": -2.09, "PBEsol": -2.16, "RPBE": -2.49}, {"member": "coincidence interface of tetragonal MoSi2(110) with Ta-terminated WC-type TaN(0001)", "note": "In r²SCAN, on the faces, the cell without the guest is magnetic, which may be an artefact. The clean MoSi2 parts more easily within itself, so this isn't where the joint would break, and its own atoms may also gain by staying on the other face.", "r²SCAN": -2.25, "PBEsol": -2.38, "RPBE": -2.62}, {"member": "coincidence interface of tetragonal MoSi2(110) with N-terminated wurtzite AlN(000-1)", "note": "A form on the faces that relaxed about 0.6 eV lower isn't counted, since in it the guest has sunk into the other material, or displaced one of its atoms. A form on the AlN that relaxed about 2.1 eV lower than the one given there isn't counted, since in it the guest has sunk into the other material, or displaced one of its atoms. In r²SCAN, PBEsol and RPBE, on the faces, the cell without the guest is magnetic, and the guest can change its moments. The clean MoSi2 parts more easily within itself, so this isn't where the joint would break, and its own atoms may also gain by staying on the other face. So its faces are metastable, and the value of a guest that disturbs them is unsure by up to about 1.1 eV. ", "r²SCAN": -0.99, "PBEsol": -1.08, "RPBE": -1.24}, {"member": "metastable form of the coincidence interface of tetragonal MoSi2(110) with O-terminated α-quartz SiO2(0001)", "note": "The clean interface is only metastable. In r²SCAN, at the interface, the cell without the guest is magnetic, which may be an artefact. In r²SCAN, PBEsol and RPBE, on the faces, the cell without the guest is magnetic, and the guest can change its moments. The clean MoSi2 parts more easily within itself, so this isn't where the joint would break, and its own atoms may also gain by staying on the other face. So its faces are metastable, and the value of a guest that disturbs them is unsure by up to about 1.0 eV. The bare oxygen-rich face is far more reactive than a real one, and the lowest way of pairing its oxygens wasn't searched for.", "r²SCAN": -0.15, "PBEsol": -0.34, "RPBE": -0.45}, {"member": "coincidence interface of tetragonal MoSi2(110) with O-terminated α-quartz SiO2(0001)", "note": "In a form that counts on the faces, the pushed Si atom lies 4.2 Å from the guest. So they're nearly two separate defects, which may gain more by parting further than was allowed. The host's moves on the faces count from a stored cell, which moves by up to 0.2 Å with no guest. In r²SCAN, PBEsol and RPBE, on the faces, the cell without the guest is magnetic, and the guest can change its moments. The clean MoSi2 parts more easily within itself, so this isn't where the joint would break, and its own atoms may also gain by staying on the other face. So its faces are metastable, and the value of a guest that disturbs them is unsure by up to about 2.0 eV. The bare oxygen-rich face is far more reactive than a real one, and the lowest way of pairing its oxygens wasn't searched for.", "r²SCAN": 0.01, "PBEsol": -0.22, "RPBE": -0.34}]}, {"quantity": "change in the ideal work of separation, in eV for each guest, when the interface is parted into two free faces, with the guest on the face of the other material", "methods_and_checks": [{"for": ["coincidence interface of tetragonal MoSi2(110) with two sheets of graphene"], "about": "r²SCAN+rVV10 relaxations, from a learned potential's search, with the other methods as single points on those structures, scaled to their own lattices. They're at 0 K, with one guest in a small periodic cell. A guest is kept to its named sort of site, in the bulk too, though it may prefer another. In our tests on 6 cases at interfaces, twice the area moved the lowest segregation energy by 0.04 eV on average (8% of the mean size, and at most 0.11 eV), and the change in the work of separation by 0.07 eV on average (8% of the mean size, and at most 0.18 eV). Harder searches on other potentials found a form over 0.05 eV lower, in the bulk or at the interface, in none of 20 random cases, and on the faces in 4 of 20. None of those tests had a compound wire or SiO2. An added guest in a conducting compound has many forms. This sort missed its lab check, of the sign of a guest's effect on adhesion. With the guest in the lowest form that counted on either face, r²SCAN (in some cases r²SCAN+rVV10) had the right sign in 12 of 13 cases where it lowers a measured adhesion, and in 6 of 11 where it raises one (3 of 11 before we found values on oxides' faces unsound, and stopped counting them). With the guest kept on the wire's face those were 9 of 13 and 9 of 11. Most of the measurements are loose, and a bare face can be far more reactive than a real one."}, {"for": ["coincidence interface of tetragonal MoSi2(110) with TiN(001)", "coincidence interface of tetragonal MoSi2(110) with β-Si3N4(0001)", "coincidence interface of tetragonal MoSi2(110) with N-terminated TiN(111)", "coincidence interface of tetragonal MoSi2(110) with Si-terminated 3C-SiC(111)", "coincidence interface of tetragonal MoSi2(110) with N-terminated WC-type TaN(0001)", "coincidence interface of tetragonal MoSi2(110) with Ti(0001)", "coincidence interface of tetragonal MoSi2(110) with Ru(0001)", "coincidence interface of tetragonal MoSi2(110) with Ti-terminated TiN(111)", "coincidence interface of tetragonal MoSi2(110) with Ta-terminated WC-type TaN(0001)", "coincidence interface of tetragonal MoSi2(110) with N-terminated wurtzite AlN(000-1)"], "about": "r²SCAN relaxations, from a learned potential's search, with the other methods as single points on those structures, scaled to their own lattices. They're at 0 K, with one guest in a small periodic cell. A guest is kept to its named sort of site, in the bulk too, though it may prefer another. In our tests on 6 cases at interfaces, twice the area moved the lowest segregation energy by 0.04 eV on average (8% of the mean size, and at most 0.11 eV), and the change in the work of separation by 0.07 eV on average (8% of the mean size, and at most 0.18 eV). Harder searches on other potentials found a form over 0.05 eV lower, in the bulk or at the interface, in none of 20 random cases, and on the faces in 4 of 20. None of those tests had a compound wire or SiO2. An added guest in a conducting compound has many forms. This sort missed its lab check, of the sign of a guest's effect on adhesion. With the guest in the lowest form that counted on either face, r²SCAN (in some cases r²SCAN+rVV10) had the right sign in 12 of 13 cases where it lowers a measured adhesion, and in 6 of 11 where it raises one (3 of 11 before we found values on oxides' faces unsound, and stopped counting them). With the guest kept on the wire's face those were 9 of 13 and 9 of 11. Most of the measurements are loose, and a bare face can be far more reactive than a real one."}, {"for": ["coincidence interface of tetragonal MoSi2(110) with hcp Co(0001)"], "about": "A guest is kept to its named sort of site, in the bulk too, though it may prefer another. In our tests on 6 cases at interfaces, twice the area moved the lowest segregation energy by 0.04 eV on average (8% of the mean size, and at most 0.11 eV), and the change in the work of separation by 0.07 eV on average (8% of the mean size, and at most 0.18 eV). Harder searches on other potentials found a form over 0.05 eV lower, in the bulk or at the interface, in none of 20 random cases, and on the faces in 4 of 20. None of those tests had a compound wire or SiO2. An added guest in a conducting compound has many forms. This sort missed its lab check, of the sign of a guest's effect on adhesion. With the guest in the lowest form that counted on either face, r²SCAN (in some cases r²SCAN+rVV10) had the right sign in 12 of 13 cases where it lowers a measured adhesion, and in 6 of 11 where it raises one (3 of 11 before we found values on oxides' faces unsound, and stopped counting them). With the guest kept on the wire's face those were 9 of 13 and 9 of 11. Most of the measurements are loose, and a bare face can be far more reactive than a real one."}], "members": [{"member": "coincidence interface of tetragonal MoSi2(110) with two sheets of graphene", "r²SCAN+rVV10": 2.43, "rev-vdW-DF2": 2.27, "RPBE+D4": 2.01}, {"member": "coincidence interface of tetragonal MoSi2(110) with TiN(001)", "r²SCAN": -2.88, "PBEsol": -2.76, "RPBE": -3.04}, {"member": "coincidence interface of tetragonal MoSi2(110) with β-Si3N4(0001)", "note": "So its faces are metastable, and the value of a guest that disturbs them is unsure by up to about 0.3 eV. The bare Si3N4 is rough and soft. ", "r²SCAN": -1.76, "PBEsol": -1.95, "RPBE": -1.99}, {"member": "coincidence interface of tetragonal MoSi2(110) with N-terminated TiN(111)", "note": "The host's moves on the faces count from a stored cell, which moves by up to 1.1 Å with no guest. In r²SCAN, PBEsol and RPBE, on the faces, the cell without the guest is magnetic, and the guest can change its moments. So its faces are metastable, and the value of a guest that disturbs them is unsure by up to about 0.3 eV.", "r²SCAN": -1.02, "PBEsol": -0.68, "RPBE": -1.4}, {"member": "coincidence interface of tetragonal MoSi2(110) with Si-terminated 3C-SiC(111)", "note": "In r²SCAN, PBEsol and RPBE, on the faces, the cell without the guest is magnetic, and the guest can change its moments. ", "r²SCAN": -3.39, "PBEsol": -3.53, "RPBE": -3.65}, {"member": "coincidence interface of tetragonal MoSi2(110) with N-terminated WC-type TaN(0001)", "note": "Relaxed again without the guest, the host of the form on the MoSi2 ends in another form, 0.56 eV below the clean parted cell in r²SCAN. The guest's energies there count from that host. If it takes that form only once the guest has gone, they're too high by as much. In r²SCAN, on the faces, the cell without the guest is magnetic, which may be an artefact. So its faces are metastable, and the value of a guest that disturbs them is unsure by up to about 0.9 eV.", "r²SCAN": -3.31, "PBEsol": -2.64, "RPBE": -3.33}, {"member": "coincidence interface of tetragonal MoSi2(110) with Ti(0001)", "note": "In r²SCAN, PBEsol and RPBE, on the faces, the cell without the guest is magnetic, and the guest can change its moments. The clean MoSi2 parts more easily within itself, so this isn't where the joint would break, and its own atoms may also gain by staying on the other face.", "r²SCAN": -2.19, "PBEsol": -2.25, "RPBE": -2.4}, {"member": "coincidence interface of tetragonal MoSi2(110) with hcp Co(0001)"}, {"member": "coincidence interface of tetragonal MoSi2(110) with Ru(0001)", "note": "The clean MoSi2 parts more easily within itself, so this isn't where the joint would break, and its own atoms may also gain by staying on the other face.", "r²SCAN": -3.33, "PBEsol": -3.35, "RPBE": -3.38}, {"member": "coincidence interface of tetragonal MoSi2(110) with Ti-terminated TiN(111)", "note": "In r²SCAN, PBEsol and RPBE, on the faces, the cell without the guest is magnetic, and the guest can change its moments. The clean MoSi2 parts more easily within itself, so this isn't where the joint would break, and its own atoms may also gain by staying on the other face.", "r²SCAN": -3.73, "PBEsol": -3.75, "RPBE": -3.91}, {"member": "coincidence interface of tetragonal MoSi2(110) with Ta-terminated WC-type TaN(0001)", "note": "In r²SCAN, on the faces, the cell without the guest is magnetic, which may be an artefact. The clean MoSi2 parts more easily within itself, so this isn't where the joint would break, and its own atoms may also gain by staying on the other face.", "r²SCAN": -3.63, "PBEsol": -3.68, "RPBE": -3.69}, {"member": "coincidence interface of tetragonal MoSi2(110) with N-terminated wurtzite AlN(000-1)", "note": "A form on the faces that relaxed about 0.6 eV lower isn't counted, since in it the guest has sunk into the other material, or displaced one of its atoms. A form on the AlN that relaxed about 2.1 eV lower than the one given there isn't counted, since in it the guest has sunk into the other material, or displaced one of its atoms. In r²SCAN, PBEsol and RPBE, on the faces, the cell without the guest is magnetic, and the guest can change its moments. The clean MoSi2 parts more easily within itself, so this isn't where the joint would break, and its own atoms may also gain by staying on the other face. So its faces are metastable, and the value of a guest that disturbs them is unsure by up to about 1.1 eV. ", "r²SCAN": 0.55, "PBEsol": 0.55, "RPBE": 0.08}]}]}